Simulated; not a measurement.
{"formula": "NbFeRuGa", "space_group": "F-43m", "property": "magnetocrystalline anisotropy and orbital moments", "method": {"name": "r²SCAN with spin–orbit coupling, by second variation with a local stand-in for r²SCAN's exchange–correlation kernel in the spins' response", "program": "dft", "known_error": "Our tests hardly cover such a crystal, and so don't give its error."}, "notes": ["In the calculated order, spins are opposed in half of the Fe–Fe pairs at 4.27 Å and in all at 6.04 Å. The real crystal's pattern can be another.", "Orbital moments are means over a site's atoms, within atomic spheres, in second variation, and positive where parallel to the atom's spin.", "The finest k-mesh has 1,568 points, with 71 empty bands and a smearing of 0.05 eV.", "The anisotropy is for 0 K, and includes the dipolar energy. We haven't tested the orbital moments against measurements.", "The remaining notes are on the crystal's structure and ground state.", "r²SCAN puts the magnetic metals Cr, Fe and Co too low in energy beside many of their compounds, so one that has been made can seem unstable, most of all where that element is among its competing phases.", "r²SCAN can choose the wrong magnetic order, or give one to a crystal that really has none."], "caution": "Some of these results are doubtful; see the notes after them.", "values": {"anisotropy_constant_MJ_per_m3": 0.041, "anisotropy_energy_meV_per_magnetic_atom": 0.014, "easy_axis": "[1 −1 1]", "direction_is_clear_of_the_known_error": false, "orbital_moments_μB": {"spins along [1 −1 1]": {"Nb": -0.003, "Fe": 0.008, "Ru": 0.003}, "spins along [110]": {"Nb": -0.001, "Fe": 0.012, "Ru": -0.001}}}, "structure": {"cell": {"a": 6.042}, "sites": [["Nb", "4a", 0, 0, 0], ["Fe", "4c", 0.25, 0.25, 0.25], ["Ru", "4d", 0.75, 0.75, 0.75], ["Ga", "4b", 0.5, 0.5, 0.5]], "relaxed_in": "r²SCAN", "starting_structure": "a calculated one from the Open Quantum Materials Database"}, "ground_state": {"method": "r²SCAN", "program": "dft", "energy_above_hull_meV_per_atom": 98, "magnetic_order": "antiferromagnetic"}, "notes_on_the_results": {"notes": ["These values may be far off, even in sign, since it is an insulator whose Fe has 3 of one spin's d orbitals, and 2 of the other's, over 80% full.", "Spin–orbit coupling is added to the collinear state by second variation. In r²SCAN the spin moments within atomic spheres are Nb ±0.05, Fe ±0.79 μB. Without spin–orbit coupling, and on a rough k-mesh, the gap is about 0.2 eV.", "The easy axis comes out as [1 −1 1]. Spins at right angles to it, along [110], cost 0.0142 meV per magnetic atom more, so K = 0.041 MJ/m³, to within about 0.001 from the k-points and their smearing. K is less than semilocal functionals usually miss by in an insulator, so which direction is easier isn't settled. The order has less symmetry than the crystal, and this is for the domain whose spins are reversed by the shortest step along [101] and kept by that along [011].", "In meV per magnetic atom, the energy along [110] less that along [1 −1 1] is made of +0.0174 from spin–orbit coupling in second variation and −0.0032 from the dipolar fields of every atom's moment, an anion's too (without a sample's shape). Half the change in each element's spin–orbit energy is Nb −0.0004, Fe +0.0061, Ru +0.0174, Ga −0.0060. That splits what two elements cause together equally between them, and would add up to the first part if second order were exact.", "The DFT code's own check of how the spins respond is poor here, so second variation may be far off a self-consistent result.", "The remaining notes are on the crystal's structure and ground state.", "Calculated moments can open a gap as narrow as this crystal's in one that is really a metal, as r²SCAN's do in TaSe₂, though a real gap may also be wider."]}, "run_times": {"this_property": ["r²SCAN single point with force-theorem magnetic anisotropy, stopped by an error, 2 runs (8 atoms, 196 k-points, spin-polarised): 31 s and 54 s (1,568-point k-mesh for the non-self-consistent bands) on 16 vCPUs (AMD EPYC).", "r²SCAN single point with force-theorem magnetic anisotropy, 2 runs (8 atoms, 196 k-points, spin-polarised): 39 s and 84 s (1,568-point k-mesh for the non-self-consistent bands) on 16 vCPUs (AMD EPYC).", "pymatgen, Ewald sums of magnetic dipoles: 1 s on 4 vCPUs (AMD EPYC).", "Together these used 56 vCPU-minutes."]}}